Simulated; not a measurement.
{"subject": "A step of wet etching: the Si–O bond of Si(OH)₃–OAs(OH)₂, attacked in water by H₂PO₄⁻, with 3 further water molecules", "context": "The cluster is a free molecule that stands for one site of arsenic-doped oxide, with no lattice to hold it. The etchant is met in hot phosphoric acid. Clusters and etchants are crossed systematically, so this needn't be a workable etch, and one step's rate isn't a film's etch rate.", "cluster_smiles": "O[As](O)[O:2][Si:1](O)(O)O", "etchant_smiles": "[O-:3]P(O)(O)=O", "numbered_atoms": "1 is the centre, 2 leaves it, and 3 or an atom like it attacks. Protons on N, O, S and halogens are free to move, so the names are of the starting forms.", "total_charge": -1, "method": {"search": "A learned potential (OrbMol-v2), with a correction for the solvent that we fitted to DFT, searched at random for the complexes, intermediates and saddles, with protons passing directly or by way of the other molecules. It kept only paths on which the named etchant breaks the named bond, though a water may bind the centre too, and which leave the cluster's other bonds whole. So an attack by another of the molecules, on another bond or on a capping group may be faster. Most of that search ran on a quicker network that we taught to copy the potential, which then refined the lowest. All structures are closed shells, so no path by way of radicals, or of the solid's own electrons and holes, was searched.", "structures_and_vibrations": "B3LYP-D4 in PySCF, in a C-PCM continuum of water with SMD's radii (but at least 2 Å for metals), then converged the lowest candidates, followed each saddle downhill to both its ends by relaxations in short steps, and gave the vibrations, by differences of its forces. Its basis is def2-SVP on H to F, and def2-TZVP on heavier atoms without the main groups' f functions, with diffuse functions on N, chalcogens and halogens. Every structure, vibration and energy here is from DFT or beyond. ", "energies": "Final energies are single points by PySCF, in the def2-TZVPD basis with density fitting, in SMD's continuum of water at 25 °C, with SMD18's radii for Br and I and at least 2 Å for each metal. Elements past Kr have def2's scalar-relativistic core potentials, and there is no other relativity, no spin–orbit coupling and no counterpoise correction. The second continuum is C-PCM, with 1.2 times the van der Waals radii (1.32 Å for H, and at least 2.4 Å for metals) and no surface tensions. The values in a vacuum are on the same structures. There most ions with two or more negative charges don't bind their last electrons, which only the basis holds in. CCSD(T) is a composite estimate of its basis limit in a vacuum, with ωB97M-V's solvation energy added: Hartree–Fock in quadruple zeta, MP2's correlation extrapolated from triple and quadruple zeta (both by PySCF), and Psi4's DLPNO-CCSD(T) less its local MP2 in triple zeta, with its normal cut-offs, but for a tight one on pairs and looser ones on triples. The bases are jun-cc-pV(n+d)Z for H, B to F and Al to Cl, cc-pwCVnZ for the d block, and aug-cc-pwCVnZ less its highest diffuse shell for the heavier p block, with core potentials from Cu on. The d block's outer cores and the heavier p block's d shells are correlated, and other cores are frozen. On 14 small reactions of ours, the local approximation was 0.014 eV (0.6% of their mean size) from canonical CCSD(T) on average, and at most 0.04 eV (3%), and bound every complex a little too weakly.", "charges_and_bond_orders": "Charges, Wiberg's bond orders (both in intrinsic atomic orbitals) and frontier levels are ωB97M-V's in SMD. Atoms are numbered by their lines in that point's own structure, and angles are in degrees.", "free_energies": "A free energy adds to each method's energy the zero-point and thermal terms of a rigid rotor and harmonic oscillator, with Grimme's free-rotor entropy for soft modes, at 1 mol/L. Each state is the lowest arrangement that was found for it, with no symmetry number or entropy of conformers, so values are for one bond. Changes of conformer and of hydrogen bonds, the moves of protons away from an intermediate's centre or within the reactants' and products' complexes, and a metal's uptake of water are all taken to be fast.", "barriers_and_rates": "The barrier is the largest rise in free energy along the path, from the separate reactants, their complex, or any intermediate that is reached before that rise's top. B3LYP-D4, with estimated thermal terms, judges which minima off the path are so reached. But where such a minimum seemed deep enough to raise the barrier, and its way in lay within about 30 kJ/mol of that top, ωB97M-V at 25 °C settles it for all methods. Every method's barrier is along the path that is lowest by ωB97M-V, which needn't be its own lowest. Rates are Eyring's, with no tunnelling or recrossing. The continuum is that of pure water at 25 °C at every temperature, which is a rough stand-in for a hot or concentrated bath, and its own entropy is counted in the energy. Bringing molecules together costs a gas's entropy here, so a barrier from the separate reactants probably grows too fast with temperature, by roughly 15 kJ/mol in 100 K, and these rates give no reliable activation energy."}, "known_errors": "These calculations missed their check against measurements, in every method. On 31 measured rates of molecules in water, ωB97M-V's barriers are 13 kJ/mol (17%) off on average, which is over a hundredfold in rate. It orders 49 of 53 clearly different pairs of molecules' rates rightly, but its differences are about as far off as the measured ones are large. Against 19 etch rates of Si, Ge and their compounds, each taken as one site's barrier, it's 27 kJ/mol (30%) off, and orders only 16 of 21 clear pairs rightly, so it doesn't predict selectivities. Its 22 activation energies are 30 kJ/mol (51%) too low on average. No molecule tested an oxidation, fluoride's attack on Si, or any bond of Si or Ge but Si–O, and nothing tested HfO₂, ZrO₂, a low-k film or any III–V compound but AlN. For Si–O bonds, ωB97M-V's barriers are 13 kJ/mol (19%) too high on average for four methylsiloxanes with H₃O⁺ and OH⁻, but 30 (30%) too low against six etch rates of silica. In our own tests, three new searches in place of the one, with an earlier and less thorough way of following them up, moved 102 barriers by 4 kJ/mol (6%) on average, 13 of them by over 10, and by at most 26. Converging and vibrating the structures again in a triple-zeta basis on every atom moved 21 smaller cases' barriers by 1.2 kJ/mol (1.4%) on average, and by at most 4. The forces leave out the grid's response. Adding it, on a finer grid, moved 34 structures' free energies by 0.3 kJ/mol on average (0.4% of a typical barrier), and by at most 3.", "separate_reactants": {"about": "The zero of every level is the cluster alone at 1 mol/L, and the etchant together with its waters at 1 mol/L, each in the continuum.", "cluster": {"centre": "Si5", "centre's_charge": 1.93, "centre's_neighbours": [{"atoms": "Si5–O4", "group": "O(As), which leaves", "length_ang": 1.64, "bond_order": 0.74, "charge": -0.97, "hydrogen_bonds_accepted": 0}, {"atoms": "Si5–O6", "group": "OH", "length_ang": 1.634, "bond_order": 0.75, "charge": -0.92, "hydrogen_bonds_accepted": 0, "angle_from_the_leaving_atom": 111}, {"atoms": "Si5–O7", "group": "OH", "length_ang": 1.636, "bond_order": 0.74, "charge": -0.92, "hydrogen_bonds_accepted": 0, "angle_from_the_leaving_atom": 112}, {"atoms": "Si5–O8", "group": "OH", "length_ang": 1.639, "bond_order": 0.75, "charge": -0.94, "hydrogen_bonds_accepted": 0, "angle_from_the_leaving_atom": 108}], "highest_filled_eV": -10.252, "lowest_empty_eV": 0.739}, "etchant_with_its_waters": {"molecules": "H₂PO₄⁻ + 3 H₂O", "highest_filled_eV": -10.132}}, "mechanism": "associative: the centre takes a new group, and the bond breaks afterwards", "lowest_path_found": [{"point": "the reactants' complex", "molecules": "AsSiH₅O₆ + H₂PO₄⁻ + 3 H₂O", "free_energy_at_25_C_kJ_per_mol": {"ωB97M-V": 5.0, "PBE0-D3(BJ)": -5.6, "r²SCAN-D4": -4.2, "LC-ωPBE-D3(BJ)": -0.3, "ωB97M-V in C-PCM": -6.7}, "energy_without_thermal_terms_by_ωB97M-V_kJ_per_mol": -61.3, "centre": "Si5", "centre's_charge": 1.92, "centre's_neighbours": [{"atoms": "Si5–O4", "group": "O(As), which leaves", "length_ang": 1.627, "bond_order": 0.76, "charge": -0.96, "hydrogen_bonds_accepted": 0}, {"atoms": "Si5–O6", "group": "OH", "length_ang": 1.647, "bond_order": 0.71, "charge": -0.91, "hydrogen_bonds_accepted": 1, "angle_from_the_leaving_atom": 110}, {"atoms": "Si5–O7", "group": "OH", "length_ang": 1.638, "bond_order": 0.75, "charge": -0.91, "hydrogen_bonds_accepted": 0, "angle_from_the_leaving_atom": 104}, {"atoms": "Si5–O8", "group": "OH", "length_ang": 1.63, "bond_order": 0.77, "charge": -0.95, "hydrogen_bonds_accepted": 0, "angle_from_the_leaving_atom": 114}]}, {"point": "saddle 1", "what": "Between the two ends of its descents, Si5–O13 forms.", "unstable_mode_per_cm": "90i", "that_mode_mostly_changes": ["Si5–O13"], "free_energy_at_25_C_kJ_per_mol": {"ωB97M-V": 41.8, "PBE0-D3(BJ)": 43.3, "r²SCAN-D4": 38.7, "LC-ωPBE-D3(BJ)": 42.8, "ωB97M-V in C-PCM": 30.3}, "energy_without_thermal_terms_by_ωB97M-V_kJ_per_mol": -29.5, "centre": "Si5", "centre's_charge": 1.86, "centre's_neighbours": [{"atoms": "Si5–O4", "group": "O(As), which leaves", "length_ang": 1.669, "bond_order": 0.66, "charge": -0.94, "hydrogen_bonds_accepted": 1}, {"atoms": "Si5–O6", "group": "OH", "length_ang": 1.649, "bond_order": 0.76, "charge": -0.93, "hydrogen_bonds_accepted": 0, "angle_from_the_leaving_atom": 119}, {"atoms": "Si5–O7", "group": "OH", "length_ang": 1.677, "bond_order": 0.68, "charge": -0.9, "hydrogen_bonds_accepted": 1, "angle_from_the_leaving_atom": 118}, {"atoms": "Si5–O8", "group": "OH", "length_ang": 1.699, "bond_order": 0.64, "charge": -0.95, "hydrogen_bonds_accepted": 0, "angle_from_the_leaving_atom": 95}, {"atoms": "Si5–O13", "group": "O(P)", "length_ang": 2.088, "bond_order": 0.31, "charge": -1.02, "hydrogen_bonds_accepted": 0, "angle_from_the_leaving_atom": 84}]}, {"point": "intermediate 1", "what": "an adduct", "molecules": "AsSiH₇PO₁₀⁻ + 3 H₂O", "free_energy_at_25_C_kJ_per_mol": {"ωB97M-V": 33.4, "PBE0-D3(BJ)": 29.3, "r²SCAN-D4": 25.9, "LC-ωPBE-D3(BJ)": 29.7, "ωB97M-V in C-PCM": 11.1}, "energy_without_thermal_terms_by_ωB97M-V_kJ_per_mol": -36.4, "centre": "Si5", "centre's_charge": 1.84, "centre's_neighbours": [{"atoms": "Si5–O4", "group": "O(As), which leaves", "length_ang": 1.771, "bond_order": 0.57, "charge": -0.97, "hydrogen_bonds_accepted": 0}, {"atoms": "Si5–O6", "group": "OH", "length_ang": 1.68, "bond_order": 0.69, "charge": -0.9, "hydrogen_bonds_accepted": 1, "angle_from_the_leaving_atom": 91}, {"atoms": "Si5–O7", "group": "OH", "length_ang": 1.68, "bond_order": 0.68, "charge": -0.89, "hydrogen_bonds_accepted": 1, "angle_from_the_leaving_atom": 94}, {"atoms": "Si5–O8", "group": "OH", "length_ang": 1.69, "bond_order": 0.66, "charge": -0.88, "hydrogen_bonds_accepted": 1, "angle_from_the_leaving_atom": 90}, {"atoms": "Si5–O9", "group": "O(P)", "length_ang": 1.823, "bond_order": 0.47, "charge": -0.99, "hydrogen_bonds_accepted": 0, "angle_from_the_leaving_atom": 175}]}, {"point": "saddle 2", "what": "Between the two ends of its descents, Si5–O4 breaks and H23 moves from O12 to O4.", "unstable_mode_per_cm": "759i", "that_mode_mostly_changes": ["O4–H23", "O12–H23"], "free_energy_at_25_C_kJ_per_mol": {"ωB97M-V": 56.7, "PBE0-D3(BJ)": 49.4, "r²SCAN-D4": 43.7, "LC-ωPBE-D3(BJ)": 51.7, "ωB97M-V in C-PCM": 48.5}, "energy_without_thermal_terms_by_ωB97M-V_kJ_per_mol": -2.5, "centre": "Si5", "centre's_charge": 1.86, "centre's_neighbours": [{"atoms": "Si5–O4", "group": "O(As), which leaves", "length_ang": 1.992, "bond_order": 0.38, "charge": -0.86, "hydrogen_bonds_accepted": 1}, {"atoms": "Si5–O6", "group": "OH", "length_ang": 1.72, "bond_order": 0.6, "charge": -0.91, "hydrogen_bonds_accepted": 1, "angle_from_the_leaving_atom": 173}, {"atoms": "Si5–O7", "group": "OH", "length_ang": 1.655, "bond_order": 0.74, "charge": -0.93, "hydrogen_bonds_accepted": 0, "angle_from_the_leaving_atom": 89}, {"atoms": "Si5–O8", "group": "OH", "length_ang": 1.669, "bond_order": 0.7, "charge": -0.9, "hydrogen_bonds_accepted": 1, "angle_from_the_leaving_atom": 88}, {"atoms": "Si5–O9", "group": "O(P)", "length_ang": 1.685, "bond_order": 0.62, "charge": -0.98, "hydrogen_bonds_accepted": 0, "angle_from_the_leaving_atom": 84}], "other_changing_bonds": [{"atoms": "O4–H23", "length_ang": 1.225, "bond_order": 0.4}, {"atoms": "O12–H23", "length_ang": 1.187, "bond_order": 0.43}]}, {"point": "the products' complex", "molecules": "SiH₄PO₇⁻ + AsH₃O₃ + 3 H₂O", "free_energy_at_25_C_kJ_per_mol": {"ωB97M-V": 1.2, "PBE0-D3(BJ)": -7.1, "r²SCAN-D4": -9.0, "LC-ωPBE-D3(BJ)": -2.1, "ωB97M-V in C-PCM": -4.7}, "energy_without_thermal_terms_by_ωB97M-V_kJ_per_mol": -64.9, "centre": "Si5", "centre's_charge": 1.93, "centre's_neighbours": [{"atoms": "Si5–O4", "group": "OH(As), which leaves", "length_ang": 3.722, "bond_order": 0, "charge": -0.82, "hydrogen_bonds_accepted": 1}, {"atoms": "Si5–O6", "group": "OH", "length_ang": 1.628, "bond_order": 0.77, "charge": -0.94, "hydrogen_bonds_accepted": 0}, {"atoms": "Si5–O7", "group": "OH", "length_ang": 1.618, "bond_order": 0.79, "charge": -0.94, "hydrogen_bonds_accepted": 0}, {"atoms": "Si5–O8", "group": "OH", "length_ang": 1.625, "bond_order": 0.78, "charge": -0.94, "hydrogen_bonds_accepted": 0}, {"atoms": "Si5–O9", "group": "O(P)", "length_ang": 1.672, "bond_order": 0.64, "charge": -0.99, "hydrogen_bonds_accepted": 1}]}], "barrier": {"at_25_C_kJ_per_mol": {"ωB97M-V": 56.7, "PBE0-D3(BJ)": 55.1, "r²SCAN-D4": 47.9, "LC-ωPBE-D3(BJ)": 51.9, "ωB97M-V in C-PCM": 55.3}, "range_over_the_methods_kJ_per_mol": 8.8, "that_range_as_percent_of_ωB97M-V's_barrier": 16, "by_ωB97M-V_it_runs": "from the separate reactants to saddle 2", "its_parts_by_ωB97M-V_kJ_per_mol": {"energy_in_a_vacuum": -111.2, "the_continuum": 108.7, "zero_point_energy": 1.8, "thermal_enthalpy": -2.2, "minus_T_times_entropy": 59.6}, "the_same_rise_by_the_structures'_B3LYP-D4_kJ_per_mol": 51.9}, "rates": [{"celsius": 25, "barrier_by_ωB97M-V_kJ_per_mol": 56.7, "log10_of_the_rate_per_second_with_1_mol_per_L_of_etchant": {"ωB97M-V": 2.9, "PBE0-D3(BJ)": 3.1, "r²SCAN-D4": 4.4, "LC-ωPBE-D3(BJ)": 3.7, "ωB97M-V in C-PCM": 3.1}, "log10_of_the_dilute_rate_constant_from_the_separate_reactants_by_ωB97M-V_L_per_mol_s": 2.9}, {"celsius": 80, "barrier_by_ωB97M-V_kJ_per_mol": 68.1, "log10_of_the_rate_per_second_with_1_mol_per_L_of_etchant": {"ωB97M-V": 2.8, "PBE0-D3(BJ)": 3.9, "r²SCAN-D4": 4.7, "LC-ωPBE-D3(BJ)": 3.5, "ωB97M-V in C-PCM": 4.0}}, {"celsius": 160, "barrier_by_ωB97M-V_kJ_per_mol": 84.8, "log10_of_the_rate_per_second_with_1_mol_per_L_of_etchant": {"ωB97M-V": 2.7, "PBE0-D3(BJ)": 3.6, "r²SCAN-D4": 4.3, "LC-ωPBE-D3(BJ)": 3.3, "ωB97M-V in C-PCM": 3.7}}], "another_path": {"mechanism": "associative: the centre takes a new group, and the bond breaks afterwards", "points": ["the reactants' complex", "saddle 1", "intermediate 1", {"point": "saddle 3", "what": "Between the two ends of its descents, H23 moves from O12 to O4.", "unstable_mode_per_cm": "737i", "that_mode_mostly_changes": ["O4–H23", "O12–H23"], "free_energy_at_25_C_kJ_per_mol": {"ωB97M-V": 59.1, "PBE0-D3(BJ)": 51.1, "r²SCAN-D4": 45.4, "LC-ωPBE-D3(BJ)": 53.9, "ωB97M-V in C-PCM": 48.7}, "energy_without_thermal_terms_by_ωB97M-V_kJ_per_mol": -5.2, "centre": "Si5", "centre's_charge": 1.86, "centre's_neighbours": [{"atoms": "Si5–O4", "group": "O(As), which leaves", "length_ang": 1.827, "bond_order": 0.47, "charge": -0.85, "hydrogen_bonds_accepted": 1}, {"atoms": "Si5–O6", "group": "OH", "length_ang": 1.736, "bond_order": 0.61, "charge": -0.96, "hydrogen_bonds_accepted": 0, "angle_from_the_leaving_atom": 178}, {"atoms": "Si5–O7", "group": "OH", "length_ang": 1.676, "bond_order": 0.7, "charge": -0.92, "hydrogen_bonds_accepted": 0, "angle_from_the_leaving_atom": 88}, {"atoms": "Si5–O8", "group": "OH", "length_ang": 1.691, "bond_order": 0.66, "charge": -0.88, "hydrogen_bonds_accepted": 1, "angle_from_the_leaving_atom": 87}, {"atoms": "Si5–O13", "group": "O(P)", "length_ang": 1.709, "bond_order": 0.6, "charge": -0.99, "hydrogen_bonds_accepted": 0, "angle_from_the_leaving_atom": 88}], "other_changing_bonds": [{"atoms": "O4–H23", "length_ang": 1.224, "bond_order": 0.4}, {"atoms": "O12–H23", "length_ang": 1.184, "bond_order": 0.43}]}, {"point": "intermediate 2", "what": "an adduct", "molecules": "AsSiH₇PO₁₀⁻ + 3 H₂O", "free_energy_at_25_C_kJ_per_mol": {"ωB97M-V": 54.7, "PBE0-D3(BJ)": 56.5, "r²SCAN-D4": 51.3, "LC-ωPBE-D3(BJ)": 54.3, "ωB97M-V in C-PCM": 52.9}, "energy_without_thermal_terms_by_ωB97M-V_kJ_per_mol": -17.5, "centre": "Si5", "centre's_charge": 1.86, "centre's_neighbours": [{"atoms": "Si5–O4", "group": "OH(As), which leaves", "length_ang": 2.036, "bond_order": 0.34, "charge": -0.78, "hydrogen_bonds_accepted": 0}, {"atoms": "Si5–O6", "group": "OH", "length_ang": 1.669, "bond_order": 0.68, "charge": -0.88, "hydrogen_bonds_accepted": 1, "angle_from_the_leaving_atom": 84}, {"atoms": "Si5–O7", "group": "OH", "length_ang": 1.651, "bond_order": 0.74, "charge": -0.91, "hydrogen_bonds_accepted": 0, "angle_from_the_leaving_atom": 87}, {"atoms": "Si5–O8", "group": "OH", "length_ang": 1.658, "bond_order": 0.72, "charge": -0.9, "hydrogen_bonds_accepted": 1, "angle_from_the_leaving_atom": 88}, {"atoms": "Si5–O13", "group": "O(P)", "length_ang": 1.741, "bond_order": 0.56, "charge": -1.01, "hydrogen_bonds_accepted": 0, "angle_from_the_leaving_atom": 179}]}, {"point": "saddle 4", "what": "Between the two ends of its descents, Si5–O4 breaks.", "unstable_mode_per_cm": "93i", "that_mode_mostly_changes": ["O4–Si5"], "free_energy_at_25_C_kJ_per_mol": {"ωB97M-V": 54.7, "PBE0-D3(BJ)": 55.3, "r²SCAN-D4": 51.1, "LC-ωPBE-D3(BJ)": 53.8, "ωB97M-V in C-PCM": 48.9}, "energy_without_thermal_terms_by_ωB97M-V_kJ_per_mol": -17.4, "centre": "Si5", "centre's_charge": 1.86, "centre's_neighbours": [{"atoms": "Si5–O4", "group": "OH(As), which leaves", "length_ang": 2.156, "bond_order": 0.28, "charge": -0.8, "hydrogen_bonds_accepted": 0}, {"atoms": "Si5–O6", "group": "OH", "length_ang": 1.66, "bond_order": 0.71, "charge": -0.89, "hydrogen_bonds_accepted": 1, "angle_from_the_leaving_atom": 82}, {"atoms": "Si5–O7", "group": "OH", "length_ang": 1.64, "bond_order": 0.76, "charge": -0.9, "hydrogen_bonds_accepted": 0, "angle_from_the_leaving_atom": 85}, {"atoms": "Si5–O8", "group": "OH", "length_ang": 1.669, "bond_order": 0.69, "charge": -0.88, "hydrogen_bonds_accepted": 2, "angle_from_the_leaving_atom": 85}, {"atoms": "Si5–O13", "group": "O(P)", "length_ang": 1.717, "bond_order": 0.59, "charge": -1.0, "hydrogen_bonds_accepted": 0, "angle_from_the_leaving_atom": 180}]}, "the products' complex"], "barrier_at_25_C_kJ_per_mol": {"ωB97M-V": 59.1, "PBE0-D3(BJ)": 62.2, "r²SCAN-D4": 55.6, "LC-ωPBE-D3(BJ)": 54.5, "ωB97M-V in C-PCM": 59.6}}, "net_reaction": {"about": "That bond's reaction with the neutral reagent, between separate molecules in the continuum with no explicit water, each at 1 mol/L but for water, which is pure. Against eight measured equilibria, ωB97M-V's net reactions are 28 kJ/mol (109%) too favourable for the four in which HF replaces a borate's OH, and 6 (47%) off on average for the rest.", "smiles": "O=P(O)(O)O + O[As](O)O[Si](O)(O)O >> O=P(O)(O)O[Si](O)(O)O + O[As](O)O", "free_energy_at_25_C_kJ_per_mol": {"ωB97M-V": 0.3, "PBE0-D3(BJ)": -0.9, "r²SCAN-D4": -1.2, "LC-ωPBE-D3(BJ)": -1.2, "CCSD(T)": -1.6, "ωB97M-V in C-PCM": -1.0}, "energy_without_thermal_terms_by_ωB97M-V_kJ_per_mol": 6.2}, "other_saddles_or_held_points": {"about": "These are the structures' own B3LYP-D4 energies, with no thermal terms, above the reactants' complex. None is on the paths above.", "list": [{"between": ["the reactants' complex", "intermediate 2"], "is_a_saddle": true, "energy_kJ_per_mol": 76.8, "changing_bonds_ang": ["O–H 1.23", "Si–O 1.86", "O–H 1.56", "O–H 1.02", "O–H 1.19"]}]}, "starts_in_the_search": 10101, "series": ["Si(OH)₃ bound to a glass's dopant through O, in which what changes is the group that leaves", "Si(OH)₃–OAs(OH)₂ with each etchant"], "structures_ang": {"the separate cluster": ["O 0.049 -1.047 -2.097", "As 0.842 -1.771 -0.640", "O -0.822 -2.113 0.030", "O 1.119 -0.210 0.265", "Si 0.146 1.075 0.567", "O 0.611 1.853 1.927", "O 0.305 2.257 -0.554", "O -1.400 0.542 0.675", "H 0.718 -0.869 -2.780", "H -0.749 -2.707 0.797", "H 0.531 1.386 2.773", "H 0.147 2.025 -1.481", "H -1.497 -0.423 0.518"], "the reactants' complex": ["O -1.083 -1.297 -0.821", "As -0.205 -0.636 -2.265", "O -0.192 1.108 -1.824", "O 1.498 -1.055 -1.772", "Si 2.599 -0.947 -0.579", "O 2.015 -1.627 0.803", "O 3.909 -1.742 -1.158", "O 3.027 0.582 -0.210", "O 0.890 0.053 2.550", "P 0.016 1.180 1.836", "O -1.277 0.345 1.371", "O -0.355 2.213 2.845", "O 0.738 1.657 0.585", "O 0.142 -3.454 0.330", "O -3.348 1.733 0.623", "O -2.655 2.305 -1.932", "H -1.089 -0.686 -0.040", "H 0.130 1.307 -0.890", "H 1.369 -2.384 0.700", "H 4.686 -1.832 -0.586", "H 2.264 1.117 0.144", "H -2.076 0.915 1.111", "H 1.318 -0.598 1.924", "H -0.354 -3.735 1.113", "H -0.424 -2.771 -0.108", "H -3.427 2.570 1.107", "H -3.152 1.988 -0.318", "H -3.195 1.827 -2.579", "H -1.770 1.863 -1.959"], "saddle 1": ["O -1.345 -2.656 -1.096", "As -0.881 -1.406 -2.369", "O 0.730 -2.099 -2.676", "O -0.466 -0.166 -1.101", "Si 0.560 1.150 -1.059", "O -0.090 2.665 -0.996", "O 2.142 0.901 -0.563", "O 0.893 1.128 -2.725", "O -1.453 1.697 2.832", "P -0.935 0.658 1.890", "O -0.514 -0.618 2.742", "O -2.112 0.167 0.925", "O 0.227 1.073 1.001", "O 0.239 -2.585 1.127", "O -0.945 3.979 1.335", "O 2.390 -1.955 -0.543", "H -2.302 -2.613 -0.927", "H 1.342 -2.098 -1.884", "H -0.361 3.036 -0.127", "H 2.234 0.980 0.399", "H 1.497 1.818 -3.030", "H -0.217 -1.389 2.170", "H -1.704 -0.092 0.054", "H 0.248 -3.465 1.534", "H -0.390 -2.646 0.362", "H -1.774 4.443 1.147", "H -1.194 3.248 1.950", "H 1.732 -2.179 0.153", "H 2.446 -0.976 -0.525"], "intermediate 1": ["O 0.269 -4.266 -0.423", "As 1.998 -3.716 -0.394", "O 1.939 -3.004 -2.117", "O 1.768 -2.192 0.467", "Si 0.544 -0.917 0.358", "O -0.671 -2.004 0.760", "O 0.826 -0.621 -1.272", "O 1.362 -0.049 1.555", "O -0.611 0.492 0.307", "P -2.076 0.818 0.632", "O -2.051 1.918 1.772", "O -2.892 -0.383 0.986", "O -2.722 1.555 -0.598", "O 0.038 1.545 3.290", "O -1.198 3.304 -1.733", "O 1.060 1.908 -2.197", "H -0.284 -3.554 -0.012", "H 2.828 -3.063 -2.508", "H -1.575 -1.625 0.836", "H 1.365 -1.316 -1.707", "H 2.141 -0.523 1.882", "H -1.281 1.797 2.422", "H -0.155 1.023 4.084", "H 1.287 1.849 -3.137", "H 0.563 0.941 2.699", "H -2.139 2.277 -1.024", "H -0.958 4.023 -1.128", "H 0.972 0.968 -1.888", "H -0.349 2.813 -1.910"], "saddle 2": ["O -1.694 1.749 2.322", "As -2.794 1.725 0.852", "O -3.776 0.352 1.556", "O -1.740 0.648 -0.111", "Si -0.770 -1.053 0.252", "O 0.175 -2.484 0.382", "O -2.220 -1.767 0.607", "O 0.032 -0.254 1.480", "O -0.287 -0.931 -1.358", "P 0.025 0.080 -2.527", "O 1.586 0.346 -2.458", "O -0.713 1.384 -2.145", "O -0.305 -0.514 -3.847", "O 2.446 1.887 -0.556", "O 2.770 -0.078 1.277", "O 2.645 -2.019 -0.761", "H -1.387 2.658 2.477", "H -4.713 0.472 1.325", "H 0.203 -2.861 1.272", "H -2.941 -1.141 0.822", "H -0.398 0.566 1.801", "H 1.893 0.969 -1.714", "H -1.285 1.151 -1.131", "H 2.605 1.234 0.180", "H 1.736 2.465 -0.236", "H 1.805 -0.149 1.470", "H 2.908 -0.790 0.612", "H 1.766 -2.268 -0.383", "H 2.427 -1.378 -1.461"], "the products' complex": ["O 1.512 2.071 -1.326", "As 0.378 2.359 -2.720", "O -1.148 1.755 -2.015", "O 0.675 0.770 -3.617", "Si 0.470 -1.569 -0.728", "O -1.083 -1.867 -1.114", "O 1.333 -1.328 -2.076", "O 1.197 -2.778 0.078", "O 0.550 -0.178 0.195", "P -0.365 0.532 1.323", "O 0.689 1.349 2.176", "O -1.324 1.448 0.619", "O -0.945 -0.534 2.216", "O 1.469 3.550 0.965", "O -2.775 -2.105 0.977", "O 0.462 -2.806 2.663", "H 1.312 1.232 -0.856", "H -1.147 1.653 -1.017", "H -1.759 -1.987 -0.394", "H 1.086 -0.573 -2.674", "H 0.963 -2.884 1.041", "H 0.984 2.218 1.754", "H 1.322 0.916 -4.328", "H 1.479 3.165 0.054", "H 0.758 4.210 0.955", "H -2.228 -1.498 1.536", "H -3.613 -1.638 0.838", "H -0.175 -3.508 2.869", "H -0.077 -1.975 2.608"], "saddle 3": ["O -2.187 -1.184 -2.495", "As -0.461 -0.633 -2.530", "O 0.038 -2.151 -1.684", "O -0.552 0.427 -1.048", "Si 0.378 1.963 -0.711", "O 1.213 3.448 -0.380", "O -0.518 2.690 -1.928", "O 1.785 1.104 -1.084", "O -2.136 2.055 2.518", "P -1.218 1.122 1.819", "O -0.348 0.359 2.899", "O -1.898 0.076 0.893", "O -0.188 1.883 0.899", "O 0.942 -1.774 2.038", "O -1.241 -2.658 0.731", "O 2.318 -1.487 -0.386", "H -2.703 -0.659 -3.129", "H 0.936 -2.003 -1.270", "H 1.634 3.486 0.490", "H -0.297 3.627 -2.034", "H 2.575 1.664 -1.063", "H 0.184 -0.430 2.569", "H -1.311 0.132 -0.134", "H 1.265 -2.346 2.750", "H 0.171 -2.250 1.622", "H -1.656 -1.787 0.900", "H -0.865 -2.552 -0.175", "H 1.959 -1.589 0.523", "H 2.179 -0.533 -0.600"], "intermediate 2": ["O -1.807 -1.214 -1.353", "As -0.943 -2.658 -0.695", "O 0.411 -2.776 -1.847", "O 0.071 -1.769 0.633", "Si 1.265 -0.122 0.588", "O 1.635 -0.656 -0.949", "O 2.078 -0.783 1.864", "O -0.080 0.805 0.872", "O 1.857 1.901 -1.863", "P 2.142 2.487 -0.489", "O 0.809 3.235 0.043", "O 3.282 3.443 -0.372", "O 2.302 1.276 0.524", "O -0.622 0.934 -2.562", "O -1.554 -1.803 2.739", "O -2.708 -0.061 0.953", "H -1.250 -0.491 -1.758", "H 0.999 -1.982 -1.696", "H 1.906 0.099 -1.521", "H 1.811 -1.677 2.119", "H -0.989 0.435 0.913", "H 0.179 2.548 0.371", "H -0.455 -1.833 1.486", "H 0.249 1.326 -2.296", "H -1.261 1.654 -2.452", "H -1.202 -1.345 3.518", "H -2.130 -1.145 2.289", "H -3.389 0.624 0.888", "H -2.606 -0.450 0.051"], "saddle 4": ["O -2.087 -0.720 -1.148", "As -1.457 -2.407 -0.911", "O -0.306 -2.493 -2.277", "O -0.148 -1.926 0.335", "Si 1.015 -0.112 0.278", "O 1.350 -0.647 -1.257", "O 1.822 -0.750 1.556", "O -0.446 0.653 0.533", "O 1.438 1.944 -2.140", "P 1.694 2.545 -0.769", "O 0.323 3.206 -0.222", "O 2.773 3.565 -0.644", "O 1.937 1.336 0.241", "O -0.998 0.966 -2.965", "O -1.105 -2.238 2.792", "O -1.366 0.464 3.164", "H -1.648 -0.194 -1.879", "H 0.403 -1.817 -2.109", "H 1.570 0.124 -1.832", "H 1.592 -1.648 1.830", "H -1.216 0.214 0.100", "H -0.289 2.489 0.061", "H -0.513 -2.096 1.257", "H -0.132 1.348 -2.668", "H -0.807 0.558 -3.822", "H -0.450 -2.615 3.399", "H -1.191 -1.287 3.058", "H -1.021 0.665 2.266", "H -0.734 0.874 3.774"]}, "run_times": ["search by a learned potential (OrbMol-v2) plus a model of solvation (29 atoms): 843 s on 32 vCPUs (Intel Xeon).", "convergence of saddles, with the descents to their ends, by B3LYP-D4 in C-PCM water, in PySCF, 5 runs (29 atoms): 980 to 2,040 s each on 16 vCPUs (AMD EPYC, Intel Xeon).", "relaxation of the lowest candidates by B3LYP-D4 in C-PCM water, in PySCF, 4 runs (29 atoms): 802 to 1,249 s each on 16 vCPUs (AMD EPYC, Intel Xeon).", "vibrations by B3LYP-D4 in C-PCM water, in PySCF, 8 runs (29 atoms): 1,129 to 1,924 s each on 32 vCPUs (AMD EPYC, Intel Xeon).", "search by a learned potential (OrbMol-v2) plus a model of solvation, 3 runs (13 to 16 atoms): 99 to 438 s each on 16 vCPUs (AMD EPYC, Intel Xeon).", "relaxation of the lowest candidates by B3LYP-D4 in C-PCM water, in PySCF, 4 runs (7 to 16 atoms): 66 to 350 s each on 4 vCPUs (AMD EPYC).", "vibrations by B3LYP-D4 in C-PCM water, in PySCF, 3 runs (13 to 16 atoms): 196 to 223 s each on 16 vCPUs (AMD EPYC).", "search by a learned potential (OrbMol-v2) plus a model of solvation, 2 runs (7 to 8 atoms): 149 to 161 s each on 4 vCPUs (AMD EPYC).", "vibrations by B3LYP-D4 in C-PCM water, in PySCF, 2 runs (7 to 8 atoms): 56 to 79 s each on 4 vCPUs (AMD EPYC).", "relaxation of the lowest candidates by B3LYP-D4 in C-PCM water, in PySCF (14 atoms): 173 s on 8 vCPUs (Intel Xeon).", "def2-TZVPD single points in PySCF, in four functionals in SMD water, and in ωB97M-V also in C-PCM and a vacuum, 8 runs (29 atoms): 881 to 1,342 s each on 8 vCPUs (AMD EPYC, Intel Xeon).", "def2-TZVPD single points in PySCF, in four functionals in SMD water, and in ωB97M-V also in C-PCM and a vacuum, 5 runs (7 to 16 atoms): 75 to 262 s each on 4 vCPUs (AMD EPYC)."]}